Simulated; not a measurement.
{"material": "amorphous SiO₂/largely crystalline HfO₂ with an oxide layer of 50% Be and 50% Ra", "family": "dipole layers between amorphous silica and largely crystalline hafnia", "design": {"dopant": "Ra", "codopant": "Be", "share": 50}, "added_cations_1e14_per_cm2": {"Be": 3.63, "Ra": 3.63}, "method": "Learned potentials made this structure. NEP89 quenched the two films, and PET-MAD relaxed them, and then, with every mass set to 25 u, melted the middle of the stack at 5000 K, held it at 3200 K for 4.5 ps, cooled it to 1400 K in 9 ps and then to 100 K, and relaxed it. r²SCAN at 500 eV (PAW, Γ point, dipole correction) then relaxed it for up to 12 steps, towards 0.12 eV/Å. Atoms tagged 0 stayed where the potentials put them, and those tagged 2 moved as one body. The undoped stacks' and crystalline oxides' values were calculated beforehand in the DFT code, with the same PAW files. A threshold shift is the vacuum step of a blank, which is the same stack with a layer of HfO₂, less this stack's.", "check_against_measurements": "This method missed its check: for six elements, differences between mean shifts were 0.32 V off, where 0.25 was allowed and predicting no change gives 0.44. That supports a large change's direction, and not its size. The other quantities are unchecked. No measured shift was compared for Be. No measured shift was compared for Ra.", "limits": "There is no silicon channel, gate metal or fixed charge, and the layer was put at the interface by hand. The potentials have no explicit long-range electrostatics. PET-MAD's energies favour large dipoles more than r²SCAN's do, so it probably exaggerates differences between layers. The slab's free faces can set its gap. The melt's height is fixed by an assumed volume for each oxide, which the added thickness mostly repeats.", "note": "This is one small glass. Its step scatters from glass to glass by 0.6 to 1.2 V, depending on the layer, so only the mean of many is a prediction. A state's shares are as the DFT code divides it among the atoms, and another division would give other shares.", "zero_of_the_shifts": "The blank only adds HfO₂ to HfO₂, which should shift nothing, yet its vacuum step lies 0.26 ± 0.05 V from that of the stack with no layer, for an unknown cause. So the zero of these shifts is unsure by about that much, and those from the blank were mostly more negative than the measured ones.", "threshold_shift_of_all_cells_V": {"mean": -0.628, "standard_error": 0.077, "cells": 128, "mean_from_the_stack_with_no_layer": -0.363}, "r2SCAN": {"vacuum_step_hafnia_less_silica_eV": -1.053, "slab_gap_eV": 3.988, "highest_filled_state_shares": {"O": 0.93, "Si": 0.0, "Hf": 0.02, "Be": 0.04, "Ra": 0.01}, "lowest_empty_state_shares": {"O": 0.41, "Si": 0.0, "Hf": 0.56, "Be": 0.0, "Ra": 0.02}, "threshold_shift_V": -0.801, "largest_force_left_eV_per_angstrom": 0.104, "dopants": {"Be": {"effective_coordination_number": 3.45, "oxygen_bond_angstrom": 1.623, "share_of_its_oxygens_on_Si": 0.5, "share_of_its_oxygens_on_Hf": 0.6}, "Ra": {"effective_coordination_number": 6.41, "oxygen_bond_angstrom": 2.844, "share_of_its_oxygens_on_Si": 0.26, "share_of_its_oxygens_on_Hf": 0.74}}, "Si_O_Si_bridges": 45, "oxygens_on_one_Si": 7, "O_O_bonds": 0}, "structure_from_the_learned_potentials": {"cell_angstrom": [10.5, 10.5, 29.0], "elements": "O O O O O O O O O O Si O O Si O Si O Si Si Si O O Si O Si Si O O O O O O O O O Si Si Si Si O O O O Si Si Si Si O O O O O O Si O Si Si Si O Si Si O O O Si O O O O O O O Hf O O Hf O O O Hf Hf O Hf O Hf Hf Hf Hf O Hf O O Hf O O O Hf Hf Hf O O O O O O O O O O O O Hf Hf O Hf Hf O O O Hf O O Hf O O O O O Hf O O O O O O Hf O O Hf O O O O Hf Be Ra O O Ra Be O Ra O O O Be Be O O Ra", "tags": "0000001010011001100101110011100000010111111100110101001010111010101111111112112222111122112121221122222111122212112212111111212121221221221122221111111111111111", "positions_angstrom": [[5.554, 1.892, 6.337], [6.562, 4.452, 5.829], [10.26, 9.547, 7.775], [0.335, 1.472, 8.894], [4.855, 10.169, 7.702], [3.696, 0.195, 5.361], [10.024, 3.49, 11.979], [0.95, 10.071, 5.448], [10.049, 8.325, 11.919], [6.982, 8.707, 7.803], [5.445, 3.518, 6.632], [3.437, 4.821, 14.288], [4.683, 1.118, 11.581], [2.313, 3.588, 6.265], [0.058, 5.784, 8.04], [3.456, 7.324, 9.718], [1.892, 4.833, 12.298], [0.138, 5.9, 6.426], [1.889, 1.726, 8.497], [4.392, 6.059, 13.985], [4.656, 7.613, 8.607], [1.955, 7.146, 9.123], [3.315, 8.63, 12.452], [8.2, 3.922, 9.734], [2.177, 0.62, 5.821], [10.296, 10.442, 9.103], [7.726, 4.364, 12.341], [1.854, 9.433, 12.597], [8.023, 1.951, 11.367], [8.821, 9.131, 5.744], [3.919, 3.954, 6.174], [5.776, 3.847, 8.222], [0.394, 7.495, 6.076], [2.238, 0.575, 7.43], [6.264, 9.827, 5.561], [5.557, 10.241, 11.545], [7.304, 8.705, 6.189], [3.328, 1.998, 11.224], [0.84, 5.967, 9.399], [10.192, 6.22, 10.519], [8.844, 10.444, 9.879], [6.272, 5.433, 10.344], [3.359, 8.491, 10.834], [2.831, 4.756, 10.987], [7.601, 5.665, 6.272], [6.919, 4.729, 9.026], [8.471, 0.422, 11.398], [4.737, 9.411, 12.727], [7.612, 5.646, 7.894], [3.76, 6.02, 10.618], [9.173, 5.46, 5.825], [9.914, 0.249, 12.225], [2.057, 3.175, 7.813], [10.387, 9.056, 6.232], [0.848, 9.785, 10.16], [5.102, 0.3, 6.218], [6.801, 5.678, 11.856], [5.566, 8.991, 8.568], [1.693, 4.664, 9.826], [0.49, 9.577, 11.703], [8.603, 3.429, 11.224], [7.103, 7.134, 5.735], [3.419, 7.246, 13.29], [1.957, 2.213, 5.399], [9.506, 6.841, 11.84], [1.336, 4.87, 5.915], [5.71, 9.554, 10.086], [2.809, 9.326, 15.057], [3.866, 3.524, 11.036], [7.874, 6.887, 11.747], [2.851, 1.495, 9.759], [7.119, 10.277, 12.059], [3.24, 1.13, 19.36], [9.094, 7.732, 17.157], [9.603, 6.081, 18.973], [1.418, 7.272, 22.106], [2.878, 6.104, 17.597], [7.692, 4.496, 19.459], [8.418, 5.906, 23.582], [10.168, 4.607, 23.211], [4.92, 2.022, 22.109], [4.92, 5.903, 23.578], [10.46, 7.863, 18.62], [9.49, 9.382, 19.393], [9.696, 4.05, 19.626], [5.078, 6.292, 17.597], [6.666, 9.855, 23.208], [6.671, 4.61, 23.209], [4.403, 7.1, 19.683], [6.186, 3.418, 18.818], [6.666, 8.383, 21.816], [1.471, 8.339, 17.371], [1.417, 2.021, 22.111], [4.508, 4.582, 18.85], [1.417, 8.712, 23.631], [8.416, 0.654, 23.586], [2.641, 7.576, 15.905], [10.479, 0.646, 19.463], [10.166, 9.857, 23.209], [3.169, 3.132, 21.825], [10.168, 3.133, 21.823], [8.415, 8.712, 23.628], [4.921, 3.463, 23.636], [4.197, 8.332, 17.257], [0.811, 3.763, 14.176], [6.802, 1.863, 17.666], [3.26, 1.516, 17.436], [4.914, 0.653, 23.581], [10.168, 8.382, 21.819], [3.168, 8.384, 21.819], [8.914, 2.053, 19.888], [8.417, 7.271, 22.104], [2.841, 5.482, 19.6], [1.604, 7.226, 19.902], [4.917, 7.271, 22.105], [3.169, 4.607, 23.211], [1.218, 4.426, 19.356], [1.419, 5.902, 23.58], [5.678, 5.876, 12.992], [8.242, 5.77, 17.447], [1.434, 1.97, 20.026], [4.349, 9.977, 19.365], [8.628, 1.785, 16.83], [9.937, 8.41, 14.885], [8.419, 3.464, 23.636], [10.434, 1.221, 17.543], [10.165, 5.854, 21.624], [9.079, 5.514, 15.553], [8.418, 2.02, 22.111], [6.409, 4.732, 17.135], [1.417, 3.46, 23.639], [3.16, 0.605, 21.625], [8.458, 10.312, 16.293], [3.168, 5.856, 21.625], [10.164, 0.604, 21.626], [3.083, 8.519, 18.943], [4.917, 8.711, 23.632], [6.665, 0.605, 21.625], [9.363, 4.218, 14.081], [4.939, 2.143, 19.951], [1.415, 0.652, 23.583], [6.67, 5.855, 21.621], [6.671, 3.134, 21.822], [3.166, 9.858, 23.209], [9.017, 8.831, 16.052], [0.63, 0.194, 14.906], [1.721, 10.022, 19.353], [8.814, 2.547, 15.018], [6.881, 9.669, 19.155], [10.305, 6.906, 14.646], [1.326, 6.339, 14.919], [1.727, 3.644, 16.764], [2.074, 2.07, 12.242], [6.782, 7.133, 18.025], [9.872, 6.123, 13.227], [1.901, 5.097, 13.907], [1.127, 3.351, 12.546], [9.394, 3.716, 17.655], [4.715, 6.686, 15.459], [4.88, 0.075, 15.778]]}, "structure_after_r2SCAN": {"cell_angstrom": [10.5, 10.5, 29.0], "elements": "O O O O O O O O O O Si O O Si O Si O Si Si Si O O Si O Si Si O O O O O O O O O Si Si Si Si O O O O Si Si Si Si O O O O O O Si O Si Si Si O Si Si O O O Si O O O O O O O Hf O O Hf O O O Hf Hf O Hf O Hf Hf Hf Hf O Hf O O Hf O O O Hf Hf Hf O O O O O O O O O O O O Hf Hf O Hf Hf O O O Hf O O Hf O O O O O Hf O O O O O O Hf O O Hf O O O O Hf Be Ra O O Ra Be O Ra O O O Be Be O O Ra", "tags": "0000001010011001100101110011100000010111111100110101001010111010101111111112112222111122112121221122222111122212112212111111212121221221221122221111111111111111", "positions_angstrom": [[5.554, 1.892, 6.337], [6.562, 4.452, 5.829], [10.26, 9.547, 7.775], [0.335, 1.472, 8.894], [4.855, 10.169, 7.702], [3.696, 0.195, 5.361], [10.189, 3.484, 11.858], [0.95, 10.071, 5.448], [10.014, 8.398, 11.773], [6.982, 8.707, 7.803], [5.445, 3.518, 6.632], [3.579, 4.674, 14.227], [4.769, 1.094, 11.494], [2.313, 3.588, 6.265], [0.058, 5.784, 8.04], [3.5, 7.394, 9.827], [2.023, 4.803, 12.232], [0.138, 5.9, 6.426], [1.889, 1.726, 8.497], [4.528, 5.912, 13.874], [4.656, 7.613, 8.607], [1.985, 7.21, 9.209], [3.416, 8.697, 12.749], [8.222, 3.906, 9.682], [2.177, 0.62, 5.821], [10.296, 10.442, 9.103], [7.922, 4.384, 12.276], [1.869, 9.432, 12.532], [8.124, 1.98, 11.354], [8.821, 9.131, 5.744], [3.919, 3.954, 6.174], [5.776, 3.847, 8.222], [0.394, 7.495, 6.076], [2.238, 0.575, 7.43], [6.264, 9.827, 5.561], [5.649, 10.213, 11.523], [7.304, 8.705, 6.189], [3.418, 1.973, 11.178], [0.892, 6.0, 9.381], [10.215, 6.208, 10.473], [8.856, 10.454, 9.86], [6.336, 5.447, 10.339], [3.486, 8.474, 11.018], [2.921, 4.747, 10.897], [7.601, 5.665, 6.272], [6.919, 4.729, 9.026], [8.554, 0.446, 11.389], [4.939, 9.411, 12.748], [7.612, 5.646, 7.894], [3.849, 6.002, 10.561], [9.173, 5.46, 5.825], [10.009, 0.298, 12.182], [2.057, 3.175, 7.813], [10.387, 9.056, 6.232], [0.897, 9.798, 10.103], [5.102, 0.3, 6.218], [6.939, 5.653, 11.818], [5.566, 8.991, 8.568], [1.752, 4.689, 9.766], [0.545, 9.592, 11.648], [8.744, 3.43, 11.146], [7.103, 7.134, 5.735], [3.58, 7.093, 13.219], [1.957, 2.213, 5.399], [9.579, 6.887, 11.781], [1.336, 4.87, 5.915], [5.804, 9.546, 10.062], [3.219, 9.171, 14.47], [3.935, 3.496, 10.927], [7.945, 6.905, 11.753], [2.859, 1.48, 9.741], [7.212, 10.302, 12.039], [3.754, 1.192, 19.114], [9.507, 7.82, 16.994], [9.981, 6.19, 18.823], [1.948, 7.373, 21.885], [3.233, 6.235, 17.422], [8.104, 4.571, 19.183], [8.948, 6.008, 23.361], [10.698, 4.708, 22.99], [5.45, 2.124, 21.888], [5.45, 6.005, 23.357], [10.896, 7.934, 18.412], [9.998, 9.471, 19.201], [10.143, 4.137, 19.367], [5.441, 6.338, 17.352], [7.196, 9.957, 22.987], [7.201, 4.712, 22.988], [4.837, 7.182, 19.384], [6.582, 3.495, 18.577], [7.196, 8.484, 21.595], [1.852, 8.458, 17.09], [1.947, 2.122, 21.889], [4.866, 4.633, 18.599], [1.947, 8.813, 23.41], [8.946, 0.755, 23.364], [2.939, 7.553, 15.668], [10.998, 0.73, 19.238], [10.696, 9.959, 22.988], [3.699, 3.234, 21.603], [10.698, 3.234, 21.602], [8.945, 8.814, 23.407], [5.451, 3.564, 23.414], [4.537, 8.419, 16.89], [0.964, 3.743, 14.098], [7.215, 1.925, 17.486], [3.793, 1.59, 17.203], [5.444, 0.755, 23.36], [10.698, 8.484, 21.598], [3.698, 8.485, 21.598], [9.423, 2.137, 19.666], [8.947, 7.372, 21.882], [3.263, 5.58, 19.391], [2.07, 7.346, 19.688], [5.447, 7.373, 21.883], [3.699, 4.708, 22.99], [1.636, 4.542, 19.139], [1.949, 6.004, 23.358], [5.826, 5.71, 12.949], [8.586, 5.886, 17.293], [1.962, 2.058, 19.794], [4.842, 10.04, 19.021], [9.036, 1.86, 16.676], [10.306, 8.487, 14.706], [8.949, 3.565, 23.414], [10.893, 1.3, 17.32], [10.695, 5.956, 21.402], [9.265, 5.591, 15.398], [8.948, 2.122, 21.89], [6.784, 4.795, 16.925], [1.947, 3.562, 23.417], [3.69, 0.706, 21.403], [8.832, 10.369, 16.171], [3.698, 5.957, 21.403], [10.694, 0.706, 21.404], [3.543, 8.608, 18.635], [5.447, 8.813, 23.411], [7.195, 0.707, 21.403], [9.544, 4.26, 13.978], [5.415, 2.234, 19.753], [1.945, 0.754, 23.362], [7.2, 5.956, 21.4], [7.201, 3.235, 21.6], [3.696, 9.96, 22.988], [9.43, 8.919, 15.879], [1.033, 0.356, 14.702], [2.229, 10.127, 19.094], [8.984, 2.572, 14.853], [7.38, 9.745, 18.882], [10.581, 6.971, 14.5], [1.538, 6.304, 14.831], [2.184, 3.66, 16.594], [2.218, 2.051, 12.267], [7.127, 7.25, 17.695], [10.084, 6.181, 13.125], [2.051, 5.042, 13.829], [1.259, 3.344, 12.487], [9.859, 3.785, 17.427], [4.934, 6.551, 15.312], [5.408, 0.108, 15.596]]}, "run_times": ["melt and quench of 2 cells with the learned potential PET-MAD, 64 runs (160 atoms): 2,158 to 6,108 s each on 4 vCPUs (AMD EPYC, Intel Xeon).", "r²SCAN relaxation, 128 runs (160 atoms): 242 to 1,417 s each on 16 vCPUs (AMD EPYC, Intel Xeon).", "HSE06 single point, 4 runs (160 atoms): 644 to 973 s each on 16 vCPUs (AMD EPYC, Intel Xeon)."]}